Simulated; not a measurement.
{"material": "amorphous Pr₀.₆Mg₀.₄O₁.₃ on GaN", "family": "amorphous insulators on GaN and silicon carbide", "design": {"channel": "GaN", "host": "Pr", "guest": "Mg", "share": 0.4, "nitrogen": 0}, "what": "one periodic stack of amorphous Pr₀.₆Mg₀.₄O₁.₃ and GaN(0001), with two interfaces", "formula": "Ga120Mg19Pr28H18N120O70", "method": "Quenched from the melt with the learned potential PET-MAD, and partly relaxed in r²SCAN (our DFT code) with the channel's inner planes held. The barriers use this stack's line-up, HSE06 edges for the channel, and dielectric-dependent PBE0 edges for the vibrating glass. The channel is two mirrored halves, whose backs are capped with hydrogen and face each other across a gap.", "check_against_measurements": {"summary": "Barriers for holes were compared with 18 photoemission values from three groups, mostly of simple oxides on GaN. A change of insulator within one group's values was 0.63 eV off, against 1.03 eV for predicting no change, but among the metal oxides alone it was hardly better than predicting no change. Barriers for electrons failed the same check (1.6 eV off, no better than no change), and oxynitrides, the interface's own dipole and the other properties are unchecked.", "properties": {"barrier for holes": {"bar": "missed, with an error in a change of 0.63 eV, where 0.5 was allowed and predicting no change gives 1.03", "least_change_taken_as_resolved": "0.65 eV"}}, "failed": {"barrier for electrons": "an error in a change of 1.63 eV, against a bar of 0.50 and 1.60 for predicting no change"}}, "known_limit": "Against 12 measured cases on GaN and SiC, ten of this method's conduction edges were within about 0.8 eV, as often high as low. MgO's was about 3 eV too low, and that of an oxide of Al and Ti 1.5 eV too high. So a change in the barrier for electrons between insulators was no better than predicting none. Where our DFT code holds a lanthanide's 4f shell in the core, it uses pslibrary's PAW files with an added f projector. That projector was set by agreement with VASP, so a repeat in VASP isn't wholly independent.", "caveats": ["The learned potential treated Pr as La. DFT has Pr with its 4f shell in the core, so the edges leave out any 4f levels.", "By our own rule, a cell is partly crystallised if its cations' strongest Bragg peak is over half a perfect crystal's. Glassy ones have 0.15 to 0.4 of it, and some lie between.", "The hybrid's gaps of these glasses can miss those of real films by about 2 eV either way. Silica's is 9.9 eV against a measured 8.9 (Afanas'ev and Stesmans, 2000), and MgO's barriers on GaN are 2.3 eV for holes and 0.1 for electrons, against a measured 1.2 and 2.8 (Supardan and colleagues, 2019)."], "quench_ps": 13.8, "partly_crystallised": false, "strongest_bragg_peak_of_the_cations": 0.316, "barriers_ev": {"electrons": 0.936, "holes": 0.96}, "r2scan_gap_at_one_k_point_ev": 2.361, "largest_force_left_ev_angstrom": 0.296, "structure_from_learned_potential": {"lattice_angstrom": [[9.567, 5.524, 0.0], [-9.567, 5.524, 0.0], [0.0, 0.0, 47.95]], "sites_fractional": [["Ga", 0.0015, 0.4963, 0.5864], ["Ga", 0.1695, 0.8305, 0.5849], ["Ga", 0.0004, 0.0004, 0.5841], ["Ga", 0.1692, 0.3341, 0.5844], ["Ga", 0.3362, 0.6648, 0.5852], ["Ga", 0.333, 0.1625, 0.5872], ["Ga", 0.4977, 0.4961, 0.5861], ["Ga", 0.6631, 0.8329, 0.5839], ["Ga", 0.5015, 0.0006, 0.5869], ["Ga", 0.67, 0.3307, 0.5845], ["Ga", 0.8319, 0.6636, 0.5773], ["Ga", 0.8319, 0.1631, 0.5865], ["N", 0.1659, 0.6633, 0.5719], ["N", 0.3327, 0.9987, 0.5723], ["N", 0.1691, 0.164, 0.5719], ["N", 0.337, 0.4994, 0.571], ["N", 0.4978, 0.8341, 0.5714], ["N", 0.4998, 0.3295, 0.5731], ["N", 0.6644, 0.6633, 0.5714], ["N", 0.834, 0.9991, 0.5715], ["N", 0.6681, 0.1645, 0.5716], ["N", 0.8362, 0.4988, 0.5711], ["N", 0.0009, 0.8318, 0.5721], ["N", 0.9986, 0.3297, 0.5722], ["Ga", 0.1666, 0.6658, 0.5313], ["Ga", 0.3342, 0.0006, 0.5315], ["Ga", 0.1681, 0.167, 0.5311], ["Ga", 0.3338, 0.5002, 0.5308], ["Ga", 0.4988, 0.8338, 0.5311], ["Ga", 0.4993, 0.3325, 0.5317], ["Ga", 0.6641, 0.666, 0.5301], ["Ga", 0.8335, 0.0008, 0.5309], ["Ga", 0.6668, 0.1654, 0.5312], ["Ga", 0.8341, 0.4977, 0.53], ["Ga", 0.0023, 0.8352, 0.5301], ["Ga", 0.9994, 0.3324, 0.5314], ["N", 0.0, 0.5, 0.5176], ["N", 0.1667, 0.8333, 0.5176], ["N", 0.0, 0.0, 0.5176], ["N", 0.1667, 0.3333, 0.5176], ["N", 0.3333, 0.6667, 0.5176], ["N", 0.3333, 0.1667, 0.5176], ["N", 0.5, 0.5, 0.5176], ["N", 0.6667, 0.8333, 0.5176], ["N", 0.5, 0.0, 0.5176], ["N", 0.6667, 0.3333, 0.5176], ["N", 0.8333, 0.6667, 0.5176], ["N", 0.8333, 0.1667, 0.5176], ["Ga", 0.0, 0.5, 0.4768], ["Ga", 0.1667, 0.8333, 0.4768], ["Ga", 0.0, 0.0, 0.4768], ["Ga", 0.1667, 0.3333, 0.4768], ["Ga", 0.3333, 0.6667, 0.4768], ["Ga", 0.3333, 0.1667, 0.4768], ["Ga", 0.5, 0.5, 0.4768], ["Ga", 0.6667, 0.8333, 0.4768], ["Ga", 0.5, 0.0, 0.4768], ["Ga", 0.6667, 0.3333, 0.4768], ["Ga", 0.8333, 0.6667, 0.4768], ["Ga", 0.8333, 0.1667, 0.4768], ["N", 0.1667, 0.6667, 0.4635], ["N", 0.3333, 1.0, 0.4635], ["N", 0.1667, 0.1667, 0.4635], ["N", 0.3333, 0.5, 0.4635], ["N", 0.5, 0.8333, 0.4635], ["N", 0.5, 0.3333, 0.4635], ["N", 0.6667, 0.6667, 0.4635], ["N", 0.8333, 1.0, 0.4635], ["N", 0.6667, 0.1667, 0.4635], ["N", 0.8333, 0.5, 0.4635], ["N", 0.0, 0.8333, 0.4635], ["N", 1.0, 0.3333, 0.4635], ["Ga", 0.1667, 0.6667, 0.4227], ["Ga", 0.3333, 1.0, 0.4227], ["Ga", 0.1667, 0.1667, 0.4227], ["Ga", 0.3333, 0.5, 0.4227], ["Ga", 0.5, 0.8333, 0.4227], ["Ga", 0.5, 0.3333, 0.4227], ["Ga", 0.6667, 0.6667, 0.4227], ["Ga", 0.8333, 1.0, 0.4227], ["Ga", 0.6667, 0.1667, 0.4227], ["Ga", 0.8333, 0.5, 0.4227], ["Ga", 0.0, 0.8333, 0.4227], ["Ga", 1.0, 0.3333, 0.4227], ["N", 0.0, 0.5, 0.4093], ["N", 0.1667, 0.8333, 0.4093], ["N", 0.0, 0.0, 0.4093], ["N", 0.1667, 0.3333, 0.4093], ["N", 0.3333, 0.6667, 0.4093], ["N", 0.3333, 0.1667, 0.4093], ["N", 0.5, 0.5, 0.4093], ["N", 0.6667, 0.8333, 0.4093], ["N", 0.5, 0.0, 0.4093], ["N", 0.6667, 0.3333, 0.4093], ["N", 0.8333, 0.6667, 0.4093], ["N", 0.8333, 0.1667, 0.4093], ["Ga", 0.0, 0.5, 0.3685], ["Ga", 0.1667, 0.8333, 0.3685], ["Ga", 0.0, 0.0, 0.3685], ["Ga", 0.1667, 0.3333, 0.3685], ["Ga", 0.3333, 0.6667, 0.3685], ["Ga", 0.3333, 0.1667, 0.3685], ["Ga", 0.5, 0.5, 0.3685], ["Ga", 0.6667, 0.8333, 0.3685], ["Ga", 0.5, 0.0, 0.3685], ["Ga", 0.6667, 0.3333, 0.3685], ["Ga", 0.8333, 0.6667, 0.3685], ["Ga", 0.8333, 0.1667, 0.3685], ["N", 0.1667, 0.6667, 0.3551], ["N", 0.3333, 1.0, 0.3551], ["N", 0.1667, 0.1667, 0.3551], ["N", 0.3333, 0.5, 0.3551], ["N", 0.5, 0.8333, 0.3551], ["N", 0.5, 0.3333, 0.3551], ["N", 0.6667, 0.6667, 0.3551], ["N", 0.8333, 1.0, 0.3551], ["N", 0.6667, 0.1667, 0.3551], ["N", 0.8333, 0.5, 0.3551], ["N", 0.0, 0.8333, 0.3551], ["N", 1.0, 0.3333, 0.3551], ["H", 0.3333, 1.0, 0.3339], ["H", 0.1667, 0.1667, 0.3339], ["H", 0.3333, 0.5, 0.3339], ["H", 0.5, 0.8333, 0.3339], ["H", 0.6667, 0.6667, 0.3339], ["H", 0.6667, 0.1667, 0.3339], ["H", 0.8333, 0.5, 0.3339], ["H", 0.0, 0.8333, 0.3339], ["H", 1.0, 0.3333, 0.3339], ["Ga", 0.9966, 0.497, 0.9988], ["Ga", 0.1654, 0.8261, 0.9993], ["Ga", 0.0007, 0.0033, 0.0008], ["Ga", 0.1691, 0.3383, 0.9994], ["Ga", 0.3391, 0.6669, 0.001], ["Ga", 0.3282, 0.1586, 0.0014], ["Ga", 0.5027, 0.4945, 0.9975], ["Ga", 0.6647, 0.8368, 0.9982], ["Ga", 0.4996, 0.0038, 0.9994], ["Ga", 0.6741, 0.3362, 0.999], ["Ga", 0.8341, 0.6691, 0.0013], ["Ga", 0.8331, 0.1633, 0.0095], ["N", 0.166, 0.6597, 0.0132], ["N", 0.3307, 0.9942, 0.0139], ["N", 0.1675, 0.1708, 0.0138], ["N", 0.3383, 0.499, 0.0131], ["N", 0.5013, 0.838, 0.0132], ["N", 0.5016, 0.3273, 0.0122], ["N", 0.663, 0.6674, 0.0122], ["N", 0.8314, 0.9957, 0.015], ["N", 0.6676, 0.1683, 0.0139], ["N", 0.8349, 0.5011, 0.0139], ["N", 0.0035, 0.8367, 0.0133], ["N", 0.0003, 0.3333, 0.0135], ["Ga", 0.1668, 0.6662, 0.0538], ["Ga", 0.3326, 0.9986, 0.0542], ["Ga", 0.1669, 0.1675, 0.0542], ["Ga", 0.3349, 0.5, 0.0538], ["Ga", 0.5006, 0.8342, 0.0539], ["Ga", 0.5004, 0.3332, 0.0535], ["Ga", 0.6653, 0.6664, 0.0534], ["Ga", 0.8328, 0.9965, 0.0556], ["Ga", 0.6641, 0.1669, 0.0551], ["Ga", 0.8337, 0.5, 0.0542], ["Ga", 0.0012, 0.8338, 0.054], ["Ga", 0.0029, 0.3363, 0.055], ["N", 0.0, 0.5, 0.0675], ["N", 0.1667, 0.8333, 0.0675], ["N", 0.0, 0.0, 0.0675], ["N", 0.1667, 0.3333, 0.0675], ["N", 0.3333, 0.6667, 0.0675], ["N", 0.3333, 0.1667, 0.0675], ["N", 0.5, 0.5, 0.0675], ["N", 0.6667, 0.8333, 0.0675], ["N", 0.5, 0.0, 0.0675], ["N", 0.6667, 0.3333, 0.0675], ["N", 0.8333, 0.6667, 0.0675], ["N", 0.8333, 0.1667, 0.0675], ["Ga", 0.0, 0.5, 0.1083], ["Ga", 0.1667, 0.8333, 0.1083], ["Ga", 0.0, 0.0, 0.1083], ["Ga", 0.1667, 0.3333, 0.1083], ["Ga", 0.3333, 0.6667, 0.1083], ["Ga", 0.3333, 0.1667, 0.1083], ["Ga", 0.5, 0.5, 0.1083], ["Ga", 0.6667, 0.8333, 0.1083], ["Ga", 0.5, 0.0, 0.1083], ["Ga", 0.6667, 0.3333, 0.1083], ["Ga", 0.8333, 0.6667, 0.1083], ["Ga", 0.8333, 0.1667, 0.1083], ["N", 0.1667, 0.6667, 0.1217], ["N", 0.3333, 1.0, 0.1217], ["N", 0.1667, 0.1667, 0.1217], ["N", 0.3333, 0.5, 0.1217], ["N", 0.5, 0.8333, 0.1217], ["N", 0.5, 0.3333, 0.1217], ["N", 0.6667, 0.6667, 0.1217], ["N", 0.8333, 1.0, 0.1217], ["N", 0.6667, 0.1667, 0.1217], ["N", 0.8333, 0.5, 0.1217], ["N", 0.0, 0.8333, 0.1217], ["N", 1.0, 0.3333, 0.1217], ["Ga", 0.1667, 0.6667, 0.1625], ["Ga", 0.3333, 1.0, 0.1625], ["Ga", 0.1667, 0.1667, 0.1625], ["Ga", 0.3333, 0.5, 0.1625], ["Ga", 0.5, 0.8333, 0.1625], ["Ga", 0.5, 0.3333, 0.1625], ["Ga", 0.6667, 0.6667, 0.1625], ["Ga", 0.8333, 1.0, 0.1625], ["Ga", 0.6667, 0.1667, 0.1625], ["Ga", 0.8333, 0.5, 0.1625], ["Ga", 0.0, 0.8333, 0.1625], ["Ga", 1.0, 0.3333, 0.1625], ["N", 0.0, 0.5, 0.1758], ["N", 0.1667, 0.8333, 0.1758], ["N", 0.0, 0.0, 0.1758], ["N", 0.1667, 0.3333, 0.1758], ["N", 0.3333, 0.6667, 0.1758], ["N", 0.3333, 0.1667, 0.1758], ["N", 0.5, 0.5, 0.1758], ["N", 0.6667, 0.8333, 0.1758], ["N", 0.5, 0.0, 0.1758], ["N", 0.6667, 0.3333, 0.1758], ["N", 0.8333, 0.6667, 0.1758], ["N", 0.8333, 0.1667, 0.1758], ["Ga", 0.0, 0.5, 0.2167], ["Ga", 0.1667, 0.8333, 0.2167], ["Ga", 0.0, 0.0, 0.2167], ["Ga", 0.1667, 0.3333, 0.2167], ["Ga", 0.3333, 0.6667, 0.2167], ["Ga", 0.3333, 0.1667, 0.2167], ["Ga", 0.5, 0.5, 0.2167], ["Ga", 0.6667, 0.8333, 0.2167], ["Ga", 0.5, 0.0, 0.2167], ["Ga", 0.6667, 0.3333, 0.2167], ["Ga", 0.8333, 0.6667, 0.2167], ["Ga", 0.8333, 0.1667, 0.2167], ["N", 0.1667, 0.6667, 0.23], ["N", 0.3333, 1.0, 0.23], ["N", 0.1667, 0.1667, 0.23], ["N", 0.3333, 0.5, 0.23], ["N", 0.5, 0.8333, 0.23], ["N", 0.5, 0.3333, 0.23], ["N", 0.6667, 0.6667, 0.23], ["N", 0.8333, 1.0, 0.23], ["N", 0.6667, 0.1667, 0.23], ["N", 0.8333, 0.5, 0.23], ["N", 0.0, 0.8333, 0.23], ["N", 1.0, 0.3333, 0.23], ["H", 0.3333, 1.0, 0.2513], ["H", 0.1667, 0.1667, 0.2513], ["H", 0.3333, 0.5, 0.2513], ["H", 0.5, 0.8333, 0.2513], ["H", 0.6667, 0.6667, 0.2513], ["H", 0.6667, 0.1667, 0.2513], ["H", 0.8333, 0.5, 0.2513], ["H", 0.0, 0.8333, 0.2513], ["H", 1.0, 0.3333, 0.2513], ["O", 0.6766, 0.0184, 0.7301], ["O", 0.237, 0.6337, 0.9101], ["O", 0.1635, 0.8244, 0.6241], ["Pr", 0.524, 0.4798, 0.747], ["Mg", 0.1502, 0.4905, 0.8801], ["Pr", 0.5008, 0.251, 0.9366], ["O", 0.745, 0.9597, 0.6751], ["O", 0.6652, 0.0789, 0.9015], ["Pr", 0.1736, 0.7824, 0.7053], ["O", 0.0009, 0.4925, 0.6248], ["O", 0.7632, 0.5224, 0.8376], ["O", 0.511, 0.0418, 0.9618], ["Mg", 0.6737, 0.6008, 0.8125], ["Mg", 0.303, 0.3599, 0.8279], ["O", 0.2296, 0.0553, 0.7864], ["O", 0.459, 0.9754, 0.6799], ["O", 0.6992, 0.349, 0.6222], ["Pr", 0.7403, 0.9339, 0.8705], ["Pr", 0.1195, 0.1278, 0.8816], ["O", 0.9501, 0.1002, 0.85], ["O", 0.1578, 0.3274, 0.8008], ["Pr", 0.8703, 0.2035, 0.9309], ["O", 0.6362, 0.1973, 0.8338], ["O", 0.2177, 0.6458, 0.6759], ["Mg", 0.1559, 0.1632, 0.6394], ["O", 0.7416, 0.2345, 0.6766], ["O", 0.2796, 0.2714, 0.9157], ["Mg", 0.2217, 0.9586, 0.9396], ["Mg", 0.0196, 0.8503, 0.6427], ["Mg", 0.8277, 0.9797, 0.6375], ["O", 0.1576, 0.9475, 0.6735], ["O", 0.0013, 0.9972, 0.6233], ["O", 0.6202, 0.712, 0.7304], ["Pr", 0.4161, 0.6901, 0.8318], ["O", 0.1647, 0.3465, 0.9608], ["O", 0.6736, 0.8767, 0.9607], ["Pr", 0.4959, 0.8776, 0.9323], ["Pr", 0.2902, 0.4884, 0.6567], ["Mg", 0.1642, 0.6582, 0.6372], ["O", 0.321, 0.6474, 0.6227], ["O", 0.9059, 0.0493, 0.9082], ["O", 0.2939, 0.1251, 0.9631], ["Pr", 0.502, 0.7994, 0.7005], ["Pr", 0.096, 0.1489, 0.769], ["Mg", 0.8482, 0.5274, 0.9447], ["O", 0.6727, 0.3906, 0.7506], ["O", 0.5305, 0.8473, 0.7932], ["O", 0.6396, 0.7062, 0.8416], ["O", 0.8367, 0.6712, 0.9638], ["Pr", 0.7146, 0.8835, 0.7669], ["O", 0.5134, 0.5009, 0.6248], ["O", 0.5358, 0.9076, 0.8524], ["O", 0.8192, 0.1485, 0.6256], ["Pr", 0.0947, 0.7542, 0.8894], ["Pr", 0.2281, 0.1405, 0.7067], ["O", 0.9888, 0.0323, 0.9636], ["O", 0.1694, 0.7991, 0.9614], ["Pr", 0.6586, 0.5585, 0.878], ["O", 0.857, 0.6058, 0.9055], ["O", 0.3011, 0.1877, 0.8425], ["O", 0.4667, 0.2858, 0.697], ["O", 0.4973, 0.0226, 0.6242], ["Pr", 0.843, 0.8361, 0.9349], ["Pr", 0.8963, 0.1641, 0.7023], ["O", 0.5576, 0.1102, 0.7769], ["Mg", 0.2048, 0.9973, 0.8255], ["Pr", 0.818, 0.3578, 0.863], ["Pr", 0.8107, 0.2812, 0.7742], ["Mg", 0.3299, 0.9798, 0.6458], ["O", 0.6328, 0.7309, 0.9035], ["O", 0.3485, 0.9672, 0.9101], ["O", 0.2321, 0.669, 0.8001], ["O", 0.9758, 0.0192, 0.7259], ["Pr", 0.8288, 0.7985, 0.701], ["Pr", 0.175, 0.5076, 0.763], ["Pr", 0.4751, 0.0752, 0.8712], ["O", 0.1292, 0.2284, 0.6764], ["O", 0.477, 0.4504, 0.8021], ["O", 0.4949, 0.4589, 0.9592], ["Mg", 0.569, 0.0138, 0.8156], ["O", 0.8662, 0.0967, 0.7892], ["O", 0.8287, 0.7395, 0.6555], ["O", 0.9782, 0.3351, 0.8956], ["O", 0.3752, 0.9847, 0.8224], ["O", 0.5918, 0.3177, 0.8897], ["O", 0.3211, 0.0011, 0.7298], ["O", 0.9743, 0.5341, 0.7702], ["O", 0.3081, 0.7195, 0.7374], ["Mg", 0.635, 0.6812, 0.6434], ["O", 0.1866, 0.3297, 0.6216], ["O", 0.0795, 0.9375, 0.9121], ["O", 0.9151, 0.3622, 0.8184], ["O", 0.0516, 0.5674, 0.8598], ["O", 0.9434, 0.6973, 0.7201], ["Mg", 0.8486, 0.5874, 0.7531], ["O", 0.7028, 0.346, 0.9604], ["Pr", 0.4801, 0.2324, 0.8049], ["Mg", 0.6323, 0.0493, 0.6533], ["Mg", 0.163, 0.1787, 0.9491], ["Pr", 0.3413, 0.8957, 0.7732], ["O", 0.3276, 0.1558, 0.6277], ["Mg", 0.8437, 0.3274, 0.6407], ["Pr", 0.357, 0.501, 0.9306], ["O", 0.9858, 0.3016, 0.7435], ["O", 0.5137, 0.6272, 0.6761], ["Pr", 0.0085, 0.625, 0.8171], ["O", 0.9901, 0.4875, 0.96], ["O", 0.7584, 0.6734, 0.7763], ["O", 0.0768, 0.839, 0.847], ["Mg", 0.1705, 0.6333, 0.9484], ["Mg", 0.9767, 0.2257, 0.8204], ["O", 0.2948, 0.4746, 0.8587], ["Pr", 0.5358, 0.3335, 0.6499], ["Pr", 0.5599, 0.1509, 0.717], ["O", 0.3513, 0.667, 0.9624], ["O", 0.2845, 0.3297, 0.7432], ["O", 0.6629, 0.8343, 0.6212]]}, "structure_after_r2scan": {"lattice_angstrom": [[9.567, 5.524, 0.0], [-9.567, 5.524, 0.0], [0.0, 0.0, 47.95]], "sites_fractional": [["Ga", 0.0026, 0.499, 0.5864], ["Ga", 0.17, 0.8334, 0.5852], ["Ga", 0.0014, 0.0034, 0.5846], ["Ga", 0.1702, 0.3368, 0.5851], ["Ga", 0.3365, 0.6672, 0.5854], ["Ga", 0.3331, 0.1648, 0.5873], ["Ga", 0.4984, 0.4996, 0.5866], ["Ga", 0.6642, 0.8354, 0.5844], ["Ga", 0.502, 0.003, 0.5873], ["Ga", 0.6708, 0.3327, 0.5848], ["Ga", 0.8325, 0.6653, 0.5779], ["Ga", 0.8323, 0.1657, 0.5867], ["N", 0.1666, 0.6664, 0.5719], ["N", 0.3334, 0.0011, 0.5724], ["N", 0.1697, 0.1668, 0.572], ["N", 0.3373, 0.5019, 0.5712], ["N", 0.499, 0.8364, 0.5717], ["N", 0.5005, 0.3324, 0.5734], ["N", 0.6652, 0.6658, 0.5716], ["N", 0.8351, 0.0015, 0.5717], ["N", 0.6684, 0.1664, 0.5716], ["N", 0.8369, 0.5007, 0.5711], ["N", 0.0014, 0.8343, 0.5723], ["N", 0.9997, 0.332, 0.5723], ["Ga", 0.1668, 0.6663, 0.5315], ["Ga", 0.3344, 0.001, 0.5317], ["Ga", 0.1681, 0.1675, 0.5314], ["Ga", 0.3338, 0.5004, 0.5311], ["Ga", 0.499, 0.8342, 0.5314], ["Ga", 0.4993, 0.3328, 0.532], ["Ga", 0.6641, 0.6663, 0.5304], ["Ga", 0.8336, 0.0011, 0.5312], ["Ga", 0.6668, 0.1655, 0.5314], ["Ga", 0.8342, 0.4981, 0.5303], ["Ga", 0.0023, 0.8355, 0.5305], ["Ga", 0.9997, 0.3326, 0.5317], ["N", 0.0, 0.5, 0.5176], ["N", 0.1667, 0.8333, 0.5176], ["N", 0.0, 0.0, 0.5176], ["N", 0.1667, 0.3333, 0.5176], ["N", 0.3333, 0.6667, 0.5176], ["N", 0.3333, 0.1667, 0.5176], ["N", 0.5, 0.5, 0.5176], ["N", 0.6667, 0.8333, 0.5176], ["N", 0.5, 0.0, 0.5176], ["N", 0.6667, 0.3333, 0.5176], ["N", 0.8333, 0.6667, 0.5176], ["N", 0.8333, 0.1667, 0.5176], ["Ga", 0.0, 0.5, 0.4768], ["Ga", 0.1667, 0.8333, 0.4768], ["Ga", 0.0, 0.0, 0.4768], ["Ga", 0.1667, 0.3333, 0.4768], ["Ga", 0.3333, 0.6667, 0.4768], ["Ga", 0.3333, 0.1667, 0.4768], ["Ga", 0.5, 0.5, 0.4768], ["Ga", 0.6667, 0.8333, 0.4768], ["Ga", 0.5, 0.0, 0.4768], ["Ga", 0.6667, 0.3333, 0.4768], ["Ga", 0.8333, 0.6667, 0.4768], ["Ga", 0.8333, 0.1667, 0.4768], ["N", 0.1667, 0.6667, 0.4635], ["N", 0.3333, 1.0, 0.4635], ["N", 0.1667, 0.1667, 0.4635], ["N", 0.3333, 0.5, 0.4635], ["N", 0.5, 0.8333, 0.4635], ["N", 0.5, 0.3333, 0.4635], ["N", 0.6667, 0.6667, 0.4635], ["N", 0.8333, 1.0, 0.4635], ["N", 0.6667, 0.1667, 0.4635], ["N", 0.8333, 0.5, 0.4635], ["N", 0.0, 0.8333, 0.4635], ["N", 1.0, 0.3333, 0.4635], ["Ga", 0.1667, 0.6667, 0.4227], ["Ga", 0.3333, 1.0, 0.4227], ["Ga", 0.1667, 0.1667, 0.4227], ["Ga", 0.3333, 0.5, 0.4227], ["Ga", 0.5, 0.8333, 0.4227], ["Ga", 0.5, 0.3333, 0.4227], ["Ga", 0.6667, 0.6667, 0.4227], ["Ga", 0.8333, 1.0, 0.4227], ["Ga", 0.6667, 0.1667, 0.4227], ["Ga", 0.8333, 0.5, 0.4227], ["Ga", 0.0, 0.8333, 0.4227], ["Ga", 1.0, 0.3333, 0.4227], ["N", 0.0, 0.5, 0.4093], ["N", 0.1667, 0.8333, 0.4093], ["N", 0.0, 0.0, 0.4093], ["N", 0.1667, 0.3333, 0.4093], ["N", 0.3333, 0.6667, 0.4093], ["N", 0.3333, 0.1667, 0.4093], ["N", 0.5, 0.5, 0.4093], ["N", 0.6667, 0.8333, 0.4093], ["N", 0.5, 0.0, 0.4093], ["N", 0.6667, 0.3333, 0.4093], ["N", 0.8333, 0.6667, 0.4093], ["N", 0.8333, 0.1667, 0.4093], ["Ga", 0.0, 0.5, 0.3685], ["Ga", 0.1667, 0.8333, 0.3685], ["Ga", 0.0, 0.0, 0.3685], ["Ga", 0.1667, 0.3333, 0.3685], ["Ga", 0.3333, 0.6667, 0.3685], ["Ga", 0.3333, 0.1667, 0.3685], ["Ga", 0.5, 0.5, 0.3685], ["Ga", 0.6667, 0.8333, 0.3685], ["Ga", 0.5, 0.0, 0.3685], ["Ga", 0.6667, 0.3333, 0.3685], ["Ga", 0.8333, 0.6667, 0.3685], ["Ga", 0.8333, 0.1667, 0.3685], ["N", 0.1667, 0.6667, 0.3551], ["N", 0.3333, 1.0, 0.3551], ["N", 0.1667, 0.1667, 0.3551], ["N", 0.3333, 0.5, 0.3551], ["N", 0.5, 0.8333, 0.3551], ["N", 0.5, 0.3333, 0.3551], ["N", 0.6667, 0.6667, 0.3551], ["N", 0.8333, 1.0, 0.3551], ["N", 0.6667, 0.1667, 0.3551], ["N", 0.8333, 0.5, 0.3551], ["N", 0.0, 0.8333, 0.3551], ["N", 1.0, 0.3333, 0.3551], ["H", 0.3333, 1.0, 0.3339], ["H", 0.1667, 0.1667, 0.3339], ["H", 0.3333, 0.5, 0.3339], ["H", 0.5, 0.8333, 0.3339], ["H", 0.6667, 0.6667, 0.3339], ["H", 0.6667, 0.1667, 0.3339], ["H", 0.8333, 0.5, 0.3339], ["H", 0.0, 0.8333, 0.3339], ["H", 1.0, 0.3333, 0.3339], ["Ga", 0.9972, 0.4983, 0.9985], ["Ga", 0.1626, 0.827, 0.9994], ["Ga", 0.0003, 0.0036, 0.0018], ["Ga", 0.1653, 0.3316, 0.9976], ["Ga", 0.3394, 0.6674, 0.0006], ["Ga", 0.3286, 0.1627, 0.0006], ["Ga", 0.5024, 0.4972, 0.9969], ["Ga", 0.6643, 0.8385, 0.998], ["Ga", 0.4939, 0.0013, 0.9977], ["Ga", 0.6746, 0.338, 0.9982], ["Ga", 0.8321, 0.6703, 0.0012], ["Ga", 0.8312, 0.1611, 0.0079], ["N", 0.1661, 0.6611, 0.0129], ["N", 0.3285, 0.9962, 0.0135], ["N", 0.1678, 0.1713, 0.0141], ["N", 0.3343, 0.4958, 0.0121], ["N", 0.5002, 0.839, 0.0131], ["N", 0.503, 0.3309, 0.0118], ["N", 0.6611, 0.6681, 0.0123], ["N", 0.8296, 0.9954, 0.0155], ["N", 0.665, 0.1666, 0.0124], ["N", 0.8354, 0.5023, 0.0135], ["N", 0.0016, 0.8359, 0.0138], ["N", 0.999, 0.3322, 0.0125], ["Ga", 0.1668, 0.6662, 0.0536], ["Ga", 0.3324, 0.999, 0.0538], ["Ga", 0.1674, 0.168, 0.0542], ["Ga", 0.334, 0.4991, 0.0531], ["Ga", 0.5005, 0.8347, 0.0536], ["Ga", 0.5005, 0.3336, 0.0531], ["Ga", 0.6649, 0.6667, 0.0532], ["Ga", 0.8324, 0.997, 0.0556], ["Ga", 0.6637, 0.1665, 0.0543], ["Ga", 0.8338, 0.5003, 0.0539], ["Ga", 0.0009, 0.8336, 0.0541], ["Ga", 0.0026, 0.3357, 0.0543], ["N", 0.0, 0.5, 0.0675], ["N", 0.1667, 0.8333, 0.0675], ["N", 0.0, 0.0, 0.0675], ["N", 0.1667, 0.3333, 0.0675], ["N", 0.3333, 0.6667, 0.0675], ["N", 0.3333, 0.1667, 0.0675], ["N", 0.5, 0.5, 0.0675], ["N", 0.6667, 0.8333, 0.0675], ["N", 0.5, 0.0, 0.0675], ["N", 0.6667, 0.3333, 0.0675], ["N", 0.8333, 0.6667, 0.0675], ["N", 0.8333, 0.1667, 0.0675], ["Ga", 0.0, 0.5, 0.1083], ["Ga", 0.1667, 0.8333, 0.1083], ["Ga", 0.0, 0.0, 0.1083], ["Ga", 0.1667, 0.3333, 0.1083], ["Ga", 0.3333, 0.6667, 0.1083], ["Ga", 0.3333, 0.1667, 0.1083], ["Ga", 0.5, 0.5, 0.1083], ["Ga", 0.6667, 0.8333, 0.1083], ["Ga", 0.5, 0.0, 0.1083], ["Ga", 0.6667, 0.3333, 0.1083], ["Ga", 0.8333, 0.6667, 0.1083], ["Ga", 0.8333, 0.1667, 0.1083], ["N", 0.1667, 0.6667, 0.1217], ["N", 0.3333, 1.0, 0.1217], ["N", 0.1667, 0.1667, 0.1217], ["N", 0.3333, 0.5, 0.1217], ["N", 0.5, 0.8333, 0.1217], ["N", 0.5, 0.3333, 0.1217], ["N", 0.6667, 0.6667, 0.1217], ["N", 0.8333, 1.0, 0.1217], ["N", 0.6667, 0.1667, 0.1217], ["N", 0.8333, 0.5, 0.1217], ["N", 0.0, 0.8333, 0.1217], ["N", 1.0, 0.3333, 0.1217], ["Ga", 0.1667, 0.6667, 0.1625], ["Ga", 0.3333, 1.0, 0.1625], ["Ga", 0.1667, 0.1667, 0.1625], ["Ga", 0.3333, 0.5, 0.1625], ["Ga", 0.5, 0.8333, 0.1625], ["Ga", 0.5, 0.3333, 0.1625], ["Ga", 0.6667, 0.6667, 0.1625], ["Ga", 0.8333, 1.0, 0.1625], ["Ga", 0.6667, 0.1667, 0.1625], ["Ga", 0.8333, 0.5, 0.1625], ["Ga", 0.0, 0.8333, 0.1625], ["Ga", 1.0, 0.3333, 0.1625], ["N", 0.0, 0.5, 0.1758], ["N", 0.1667, 0.8333, 0.1758], ["N", 0.0, 0.0, 0.1758], ["N", 0.1667, 0.3333, 0.1758], ["N", 0.3333, 0.6667, 0.1758], ["N", 0.3333, 0.1667, 0.1758], ["N", 0.5, 0.5, 0.1758], ["N", 0.6667, 0.8333, 0.1758], ["N", 0.5, 0.0, 0.1758], ["N", 0.6667, 0.3333, 0.1758], ["N", 0.8333, 0.6667, 0.1758], ["N", 0.8333, 0.1667, 0.1758], ["Ga", 0.0, 0.5, 0.2167], ["Ga", 0.1667, 0.8333, 0.2167], ["Ga", 0.0, 0.0, 0.2167], ["Ga", 0.1667, 0.3333, 0.2167], ["Ga", 0.3333, 0.6667, 0.2167], ["Ga", 0.3333, 0.1667, 0.2167], ["Ga", 0.5, 0.5, 0.2167], ["Ga", 0.6667, 0.8333, 0.2167], ["Ga", 0.5, 0.0, 0.2167], ["Ga", 0.6667, 0.3333, 0.2167], ["Ga", 0.8333, 0.6667, 0.2167], ["Ga", 0.8333, 0.1667, 0.2167], ["N", 0.1667, 0.6667, 0.23], ["N", 0.3333, 1.0, 0.23], ["N", 0.1667, 0.1667, 0.23], ["N", 0.3333, 0.5, 0.23], ["N", 0.5, 0.8333, 0.23], ["N", 0.5, 0.3333, 0.23], ["N", 0.6667, 0.6667, 0.23], ["N", 0.8333, 1.0, 0.23], ["N", 0.6667, 0.1667, 0.23], ["N", 0.8333, 0.5, 0.23], ["N", 0.0, 0.8333, 0.23], ["N", 1.0, 0.3333, 0.23], ["H", 0.3333, 1.0, 0.2513], ["H", 0.1667, 0.1667, 0.2513], ["H", 0.3333, 0.5, 0.2513], ["H", 0.5, 0.8333, 0.2513], ["H", 0.6667, 0.6667, 0.2513], ["H", 0.6667, 0.1667, 0.2513], ["H", 0.8333, 0.5, 0.2513], ["H", 0.0, 0.8333, 0.2513], ["H", 1.0, 0.3333, 0.2513], ["O", 0.6852, 0.0321, 0.7293], ["O", 0.2569, 0.6595, 0.9106], ["O", 0.1635, 0.8306, 0.6244], ["Pr", 0.5312, 0.5132, 0.7516], ["Mg", 0.1686, 0.5246, 0.8789], ["Pr", 0.5047, 0.2757, 0.935], ["O", 0.7558, 0.9721, 0.676], ["O", 0.6834, 0.0941, 0.9029], ["Pr", 0.1761, 0.7926, 0.7065], ["O", 0.0024, 0.4979, 0.6247], ["O", 0.7919, 0.5741, 0.8398], ["O", 0.4767, 0.0229, 0.9599], ["Mg", 0.6962, 0.6425, 0.8139], ["Mg", 0.3247, 0.396, 0.8289], ["O", 0.2421, 0.0786, 0.786], ["O", 0.4654, 0.9846, 0.6803], ["O", 0.7008, 0.3509, 0.6223], ["Pr", 0.7703, 0.976, 0.8711], ["Pr", 0.1438, 0.125, 0.879], ["O", 0.9835, 0.1384, 0.8505], ["O", 0.1769, 0.3628, 0.8015], ["Pr", 0.8934, 0.2359, 0.9305], ["O", 0.6623, 0.2421, 0.8307], ["O", 0.2145, 0.6512, 0.6763], ["Mg", 0.1579, 0.1704, 0.6409], ["O", 0.7497, 0.2442, 0.6774], ["O", 0.2966, 0.2799, 0.9128], ["Mg", 0.2717, 0.9755, 0.9431], ["Mg", 0.0216, 0.8573, 0.6439], ["Mg", 0.831, 0.9866, 0.6383], ["O", 0.1595, 0.9568, 0.6746], ["O", 0.0049, 0.0042, 0.6237], ["O", 0.6377, 0.7361, 0.7309], ["Pr", 0.4428, 0.7338, 0.8322], ["O", 0.1521, 0.3292, 0.9585], ["O", 0.6762, 0.8828, 0.9609], ["Pr", 0.5124, 0.8813, 0.9288], ["Pr", 0.2909, 0.4989, 0.6576], ["Mg", 0.1638, 0.6643, 0.6376], ["O", 0.3208, 0.6551, 0.6228], ["O", 0.9497, 0.0866, 0.9096], ["O", 0.3015, 0.1438, 0.9625], ["Pr", 0.5083, 0.8121, 0.7021], ["Pr", 0.1078, 0.1773, 0.7709], ["Mg", 0.8535, 0.5394, 0.9441], ["O", 0.6776, 0.4261, 0.7585], ["O", 0.5481, 0.876, 0.7921], ["O", 0.6607, 0.7451, 0.8431], ["O", 0.8319, 0.6757, 0.9639], ["Pr", 0.7375, 0.9191, 0.7666], ["O", 0.5141, 0.5091, 0.6252], ["O", 0.5714, 0.9545, 0.8511], ["O", 0.8205, 0.1538, 0.6256], ["Pr", 0.1186, 0.7874, 0.8928], ["Pr", 0.2387, 0.1555, 0.7086], ["O", 0.984, 0.0364, 0.9657], ["O", 0.1615, 0.802, 0.9613], ["Pr", 0.6716, 0.5948, 0.8787], ["O", 0.8705, 0.6396, 0.9061], ["O", 0.3313, 0.2242, 0.8417], ["O", 0.4697, 0.287, 0.6951], ["O", 0.4979, 0.0259, 0.6245], ["Pr", 0.8589, 0.8536, 0.9354], ["Pr", 0.9061, 0.1834, 0.7038], ["O", 0.576, 0.1384, 0.774], ["Mg", 0.2345, 0.0326, 0.8251], ["Pr", 0.8364, 0.4059, 0.8632], ["Pr", 0.8249, 0.3197, 0.7766], ["Mg", 0.3322, 0.9852, 0.6468], ["O", 0.666, 0.781, 0.9033], ["O", 0.362, 0.9778, 0.9065], ["O", 0.2503, 0.7056, 0.8017], ["O", 0.9812, 0.041, 0.7291], ["Pr", 0.8391, 0.8219, 0.702], ["Pr", 0.1794, 0.5341, 0.7659], ["Pr", 0.5008, 0.1081, 0.8693], ["O", 0.1352, 0.2431, 0.6777], ["O", 0.4981, 0.4907, 0.8026], ["O", 0.4958, 0.4684, 0.9582], ["Mg", 0.6016, 0.0534, 0.8134], ["O", 0.871, 0.1323, 0.7921], ["O", 0.8311, 0.7495, 0.6568], ["O", 0.9894, 0.3795, 0.8954], ["O", 0.4025, 0.0191, 0.8216], ["O", 0.6131, 0.3479, 0.8896], ["O", 0.3273, 0.0114, 0.7297], ["O", 0.9887, 0.5723, 0.772], ["O", 0.3184, 0.7362, 0.7379], ["Mg", 0.6364, 0.6882, 0.6449], ["O", 0.1899, 0.3351, 0.6222], ["O", 0.1091, 0.969, 0.9185], ["O", 0.945, 0.4109, 0.8196], ["O", 0.0762, 0.6126, 0.8606], ["O", 0.9505, 0.7157, 0.7212], ["Mg", 0.8596, 0.6235, 0.7558], ["O", 0.7062, 0.3524, 0.9597], ["Pr", 0.4985, 0.264, 0.802], ["Mg", 0.6372, 0.059, 0.6538], ["Mg", 0.146, 0.15, 0.9425], ["Pr", 0.3616, 0.9212, 0.7732], ["O", 0.3285, 0.1605, 0.6276], ["Mg", 0.8467, 0.3338, 0.6411], ["Pr", 0.3358, 0.4893, 0.9315], ["O", 0.9921, 0.3288, 0.7448], ["O", 0.5107, 0.6355, 0.6769], ["Pr", 0.0314, 0.6651, 0.8181], ["O", 0.9954, 0.4926, 0.9593], ["O", 0.7853, 0.7246, 0.7787], ["O", 0.1124, 0.9018, 0.8528], ["Mg", 0.1773, 0.646, 0.9485], ["Mg", 0.9963, 0.2648, 0.822], ["O", 0.3225, 0.5187, 0.8588], ["Pr", 0.532, 0.3377, 0.6489], ["Pr", 0.5652, 0.1588, 0.7164], ["O", 0.353, 0.6693, 0.9624], ["O", 0.297, 0.3407, 0.7445], ["O", 0.6676, 0.8397, 0.6216]]}, "definitions": "The barrier for holes is the channel's valence edge less the insulator's, and that for electrons is the insulator's conduction edge less the channel's. By our own rule, the glass's valence edge passes over one filled level for every 20 anions, which in oxides usually puts it 0.2 to 0.7 eV under the highest, and with nitrogen can put it further. Its conduction edge passes over up to as many empty levels that are spread over fewer than ten atoms.", "run_times": ["r²SCAN and HSE06 on the channel's crystal in our DFT code (4 atoms): 11 s on 16 vCPUs (Intel Xeon).", "melt, quench and vibrations of the glass with PET-MAD, 6 runs (99 atoms): 1,389 to 1,573 s each on 4 vCPUs (AMD EPYC).", "r²SCAN relaxation of the glass in our DFT code, 6 runs (99 atoms): 199 to 1,887 s each on 16 vCPUs (Intel Xeon).", "levels of the glass in our DFT code, once with HSE06 and twice with dielectric-dependent PBE0, 6 runs (99 atoms): 348 to 487 s each on 16 vCPUs (Intel Xeon).", "melt and quench of the insulator on the channel with PET-MAD, 10 runs (285 atoms): 791 to 1,974 s each on 16 vCPUs (AMD EPYC, Intel Xeon).", "r²SCAN relaxation of the stack in our DFT code, 10 runs (375 atoms): 391 to 1,023 s each on 16 vCPUs (AMD EPYC, Intel Xeon)."]}